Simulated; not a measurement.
{"formula": "Ag3Ga4", "space_group": "C2/m", "property": "Bader charges", "method": {"name": "r²SCAN, with Bader's analysis of the density", "program": "our DFT code", "known_error": "In our tests on over 100 crystals, our DFT code's and VASP's mean charges of an element differed by 0.01 e in the median, and by about 0.3 e at most, in perchlorates, where our DFT code's match a calculation with all the electrons."}, "notes": ["Sites are numbered by element in the order of the structure's list, and are given only where an element's atoms differ by 0.05 e or more.", "A Bader charge is not an oxidation state: in a salt it's usually smaller, and in an alloy it also counts how the atoms share the space.", "Our own script averages the atoms' charges, and gives any maximum of the density on a bond between two like atoms of a non-metal or metalloid to those atoms.", "Electrons between the atoms, as in an electride, count as an atom's unless the density has a maximum there."], "caution": "The crystal's structure or ground state is in some doubt; see the notes after the results.", "structure": {"cell": {"a": 13.223, "b": 3.127, "c": 6.786, "beta": 116.45}, "sites": [["Ag", "2a", 0, 0, 0], ["Ag", "4i", 0.2408, 0, 0.3105], ["Ga", "4i", 0.0779, 0, 0.4456], ["Ga", "4i", 0.357, 0, 0.0834]], "relaxed_in": "r²SCAN", "starting_structure": "a calculated one from the Alexandria database"}, "values": {"mean_charges_e": {"Ag": -0.26, "Ga": 0.2}, "charges_of_unlike_sites_e": {"Ga1": 0.17, "Ga2": 0.23}, "mean_basin_volumes_Å3": {"Ag": 18.9, "Ga": 17.2}}, "ground_state": {"method": "r²SCAN", "program": "our DFT code", "energy_above_hull_meV_per_atom": 82, "magnetic_order": "none"}, "notes_on_the_results": {"notes": ["The remaining notes are on the crystal's structure and ground state.", "Another structure of this formula, one from Alexandria in space group P-1, lies 5 meV per atom below the crystal."]}, "run_times": {"this_property": ["Our DFT code, r²SCAN single point with Bader charges (7 atoms, 864 k-points): 25 s on 16 vCPUs (Intel Xeon)."]}}